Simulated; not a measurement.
{"material": "amorphous SiO₂/largely crystalline HfO₂ with an oxide layer of 50% Ge and 50% In", "family": "dipole layers between amorphous silica and largely crystalline hafnia", "design": {"dopant": "In", "codopant": "Ge", "share": 50}, "added_cations_1e14_per_cm2": {"Ge": 3.63, "In": 3.63}, "method": "Learned potentials made this structure. NEP89 quenched the two films, and PET-MAD relaxed them, and then, with every mass set to 25 u, melted the middle of the stack at 5000 K, held it at 3200 K for 4.5 ps, cooled it to 1400 K in 9 ps and then to 100 K, and relaxed it. r²SCAN at 500 eV (PAW, Γ point, dipole correction) then relaxed it for up to 12 steps, towards 0.12 eV/Å. Atoms tagged 0 stayed where the potentials put them, and those tagged 2 moved as one body. The undoped stacks' and crystalline oxides' values were calculated beforehand in the DFT code, with the same PAW files. A threshold shift is the vacuum step of a blank, which is the same stack with a layer of HfO₂, less this stack's.", "check_against_measurements": "This method missed its check: for six elements, differences between mean shifts were 0.32 V off, where 0.25 was allowed and predicting no change gives 0.44. That supports a large change's direction, and not its size. The other quantities are unchecked. No measured shift was compared for Ge. No measured shift was compared for In.", "limits": "There is no silicon channel, gate metal or fixed charge, and the layer was put at the interface by hand. The potentials have no explicit long-range electrostatics. PET-MAD's energies favour large dipoles more than r²SCAN's do, so it probably exaggerates differences between layers. The slab's free faces can set its gap. The melt's height is fixed by an assumed volume for each oxide, which the added thickness mostly repeats.", "note": "This is one small glass. Its step scatters from glass to glass by 0.6 to 1.2 V, depending on the layer, so only the mean of many is a prediction. A state's shares are as the DFT code divides it among the atoms, and another division would give other shares.", "zero_of_the_shifts": "The blank only adds HfO₂ to HfO₂, which should shift nothing, yet its vacuum step lies 0.26 ± 0.05 V from that of the stack with no layer, for an unknown cause. So the zero of these shifts is unsure by about that much, and those from the blank were mostly more negative than the measured ones. This layer's mean shift is negative from the blank and positive from the stack with no layer, so the calculation doesn't show which way it moves a threshold.", "threshold_shift_of_all_cells_V": {"mean": -0.031, "standard_error": 0.067, "cells": 126, "mean_from_the_stack_with_no_layer": 0.234}, "r2SCAN": {"vacuum_step_hafnia_less_silica_eV": -1.846, "slab_gap_eV": 3.368, "highest_filled_state_shares": {"O": 0.95, "Si": 0.01, "Hf": 0.01, "In": 0.01, "Ge": 0.02}, "lowest_empty_state_shares": {"O": 0.56, "Si": 0.07, "Hf": 0.03, "In": 0.31, "Ge": 0.03}, "threshold_shift_V": 0.551, "largest_force_left_eV_per_angstrom": 0.163, "dopants": {"Ge": {"effective_coordination_number": 4.32, "oxygen_bond_angstrom": 1.795, "share_of_its_oxygens_on_Si": 0.2, "share_of_its_oxygens_on_Hf": 0.73}, "In": {"effective_coordination_number": 4.57, "oxygen_bond_angstrom": 2.109, "share_of_its_oxygens_on_Si": 0.81, "share_of_its_oxygens_on_Hf": 0.19}}, "Si_O_Si_bridges": 40, "oxygens_on_one_Si": 16, "O_O_bonds": 0}, "structure_from_the_learned_potentials": {"cell_angstrom": [10.5, 10.5, 29.0], "elements": "O O Si O O O O Si O O O Si O O O Si O Si Si O O O O O O O Si O Si Si O O O Si O O Si O Si O Si O O O O Si O O Si O Si O O O O Si O O Si O O Si Si O O Si Si O Si Si O O O O Hf O O O O O O O O O Hf Hf O Hf Hf O O Hf O Hf O O O Hf O Hf Hf O O O O O O Hf Hf O O O Hf Hf O O Hf O Hf O O Hf O O O Hf O O O O Hf Hf O Hf O O O Hf O O O O Hf Hf O In In Ge O Ge O O In In O O O O O Ge Ge O O O O O", "tags": "1000100110000110010010110010011010101111100110011111001110000100111100112212111222122212111221121121212122212211121212112222122111122211211121211111111111111111111111", "positions_angstrom": [[6.343, 9.153, 9.991], [10.329, 9.98, 5.573], [3.38, 1.358, 6.276], [6.757, 5.049, 8.47], [0.59, 9.381, 10.26], [6.169, 8.656, 5.772], [4.841, 9.188, 7.955], [7.311, 1.645, 13.926], [4.16, 9.532, 14.263], [3.032, 5.545, 5.348], [8.821, 7.913, 5.649], [7.364, 7.682, 6.316], [7.902, 3.769, 6.501], [8.27, 7.57, 10.518], [4.176, 3.372, 12.683], [0.332, 0.782, 6.391], [10.494, 8.426, 7.681], [4.101, 2.132, 9.314], [10.331, 9.633, 8.77], [9.469, 2.91, 8.497], [0.173, 1.948, 10.55], [4.723, 3.605, 9.097], [4.758, 6.173, 9.511], [5.2, 0.962, 9.616], [10.488, 4.592, 6.793], [1.016, 7.548, 5.382], [10.172, 3.311, 9.87], [3.54, 8.05, 6.01], [9.413, 3.357, 6.936], [3.367, 8.295, 13.619], [10.386, 7.366, 11.975], [0.295, 0.471, 7.995], [8.203, 5.257, 15.145], [10.304, 8.426, 6.051], [6.712, 0.322, 14.663], [1.853, 0.997, 5.955], [1.184, 8.282, 11.334], [3.32, 7.132, 18.99], [5.718, 3.799, 12.532], [1.836, 4.18, 12.108], [2.766, 2.904, 12.057], [9.912, 2.078, 6.069], [6.963, 6.157, 6.012], [8.734, 1.175, 13.325], [0.902, 4.423, 9.267], [3.625, 4.202, 6.114], [1.872, 6.428, 7.513], [2.118, 8.781, 12.542], [7.685, 8.546, 9.354], [1.901, 7.036, 10.578], [5.614, 4.844, 9.6], [9.482, 4.329, 10.897], [3.558, 1.579, 7.883], [3.666, 2.724, 5.424], [6.111, 4.461, 11.103], [4.976, 9.858, 9.44], [3.736, 9.347, 10.294], [4.324, 0.111, 5.809], [2.386, 6.914, 6.029], [5.187, 4.408, 6.481], [7.48, 7.823, 7.916], [8.727, 7.726, 12.075], [4.714, 9.126, 6.354], [2.556, 3.998, 7.337], [1.994, 1.766, 13.025], [7.116, 6.019, 14.182], [7.952, 3.934, 16.001], [4.334, 7.325, 12.771], [6.7, 4.818, 6.858], [1.29, 4.928, 7.749], [7.966, 6.607, 12.938], [8.766, 9.751, 9.153], [6.431, 5.918, 23.588], [1.181, 8.672, 21.827], [4.804, 0.118, 15.858], [1.173, 5.944, 21.636], [0.414, 2.268, 15.44], [1.079, 4.537, 18.458], [6.624, 4.907, 19.976], [4.685, 8.674, 21.816], [4.684, 0.698, 21.631], [6.432, 0.668, 23.583], [3.796, 8.712, 16.941], [2.929, 5.919, 23.582], [9.934, 9.792, 22.125], [8.18, 1.954, 23.22], [2.998, 4.854, 20.066], [8.18, 7.203, 23.218], [4.843, 1.56, 19.662], [4.797, 3.438, 18.734], [3.061, 2.241, 10.578], [4.681, 1.956, 23.214], [4.68, 3.422, 21.825], [4.668, 8.971, 18.746], [8.94, 1.801, 18.586], [9.931, 8.356, 23.652], [2.836, 0.72, 15.767], [1.394, 0.386, 19.466], [6.429, 8.359, 23.64], [4.762, 5.558, 19.294], [4.681, 7.208, 23.209], [1.167, 9.676, 17.968], [6.429, 3.109, 23.649], [6.143, 9.377, 17.084], [1.177, 3.419, 21.825], [9.928, 5.914, 23.588], [8.187, 8.668, 21.827], [10.198, 8.47, 17.726], [9.926, 4.538, 22.118], [9.928, 3.107, 23.645], [8.962, 8.246, 16.063], [9.35, 4.721, 19.917], [8.256, 6.704, 19.674], [2.928, 4.54, 22.118], [9.991, 10.194, 20.032], [2.934, 8.358, 23.639], [3.024, 6.975, 16.642], [9.934, 0.666, 23.597], [7.99, 3.632, 18.902], [1.168, 7.006, 17.418], [2.928, 3.108, 23.645], [2.934, 9.791, 22.114], [8.187, 0.693, 21.64], [4.682, 5.943, 21.632], [10.218, 7.3, 19.535], [1.179, 1.955, 23.217], [2.936, 0.667, 23.582], [6.809, 2.042, 19.666], [6.199, 10.003, 19.983], [4.46, 5.452, 17.162], [8.087, 0.235, 19.477], [6.431, 4.54, 22.119], [8.178, 3.415, 21.825], [1.178, 7.205, 23.216], [2.742, 2.085, 19.618], [0.486, 10.416, 14.004], [8.178, 5.943, 21.636], [1.456, 6.181, 19.414], [5.981, 7.316, 18.931], [3.088, 9.868, 19.997], [1.176, 0.696, 21.636], [2.668, 7.354, 14.775], [6.438, 9.791, 22.114], [7.181, 7.706, 16.899], [8.128, 6.097, 17.864], [4.019, 7.408, 10.82], [0.637, 5.478, 11.249], [2.121, 3.169, 18.322], [5.176, 2.182, 15.918], [4.774, 3.538, 16.929], [4.555, 0.506, 18.073], [8.3, 8.715, 18.666], [10.458, 0.995, 12.272], [8.913, 9.92, 14.691], [6.426, 7.098, 15.162], [6.508, 2.41, 12.766], [6.744, 3.968, 17.126], [9.195, 3.56, 17.009], [8.726, 9.155, 12.745], [9.989, 1.866, 16.935], [1.577, 1.138, 14.734], [9.4, 0.223, 16.632], [2.962, 3.378, 16.826], [0.896, 1.863, 18.068], [6.076, 4.882, 13.685], [7.772, 2.683, 15.064]]}, "structure_after_r2SCAN": {"cell_angstrom": [10.5, 10.5, 29.0], "elements": "O O Si O O O O Si O O O Si O O O Si O Si Si O O O O O O O Si O Si Si O O O Si O O Si O Si O Si O O O O Si O O Si O Si O O O O Si O O Si O O Si Si O O Si Si O Si Si O O O O Hf O O O O O O O O O Hf Hf O Hf Hf O O Hf O Hf O O O Hf O Hf Hf O O O O O O Hf Hf O O O Hf Hf O O Hf O Hf O O Hf O O O Hf O O O O Hf Hf O Hf O O O Hf O O O O Hf Hf O In In Ge O Ge O O In In O O O O O Ge Ge O O O O O", "tags": "1000100110000110010010110010011010101111100110011111001110000100111100112212111222122212111221121121212122212211121212112222122111122211211121211111111111111111111111", "positions_angstrom": [[6.355, 9.132, 9.981], [10.329, 9.98, 5.573], [3.38, 1.358, 6.276], [6.757, 5.049, 8.47], [0.556, 9.418, 10.248], [6.169, 8.656, 5.772], [4.841, 9.188, 7.955], [7.496, 2.097, 13.622], [4.251, 9.99, 13.943], [3.032, 5.545, 5.348], [8.821, 7.913, 5.649], [7.364, 7.682, 6.316], [7.902, 3.769, 6.501], [8.48, 7.711, 10.398], [4.266, 3.396, 12.672], [0.332, 0.782, 6.391], [10.494, 8.426, 7.681], [4.13, 2.126, 9.299], [10.331, 9.633, 8.77], [9.469, 2.91, 8.497], [0.266, 1.968, 10.51], [4.723, 3.605, 9.097], [4.555, 6.226, 9.136], [5.253, 0.974, 9.584], [10.488, 4.592, 6.793], [1.016, 7.548, 5.382], [10.198, 3.308, 9.863], [3.54, 8.05, 6.01], [9.413, 3.357, 6.936], [3.481, 8.711, 13.36], [10.434, 7.448, 12.02], [0.295, 0.471, 7.995], [8.27, 5.713, 14.78], [10.304, 8.426, 6.051], [6.838, 0.779, 14.351], [1.853, 0.997, 5.955], [1.214, 8.343, 11.31], [3.422, 7.659, 18.683], [5.676, 4.14, 12.446], [2.092, 4.412, 11.96], [2.836, 3.012, 11.99], [9.912, 2.078, 6.069], [6.963, 6.157, 6.012], [8.903, 1.539, 13.085], [0.891, 4.458, 9.265], [3.625, 4.202, 6.114], [1.872, 6.428, 7.513], [2.106, 9.096, 12.4], [7.714, 8.622, 9.293], [1.904, 7.084, 10.584], [5.478, 4.965, 9.453], [9.508, 4.317, 10.917], [3.558, 1.579, 7.883], [3.666, 2.724, 5.424], [5.828, 4.944, 11.046], [4.996, 9.876, 9.424], [3.723, 9.387, 10.23], [4.324, 0.111, 5.809], [2.386, 6.914, 6.029], [5.187, 4.408, 6.481], [7.48, 7.823, 7.916], [8.846, 8.032, 11.951], [4.714, 9.126, 6.354], [2.556, 3.998, 7.337], [1.956, 1.938, 12.905], [7.029, 6.455, 14.0], [8.046, 4.402, 15.662], [4.426, 7.695, 12.54], [6.7, 4.818, 6.858], [1.29, 4.928, 7.749], [7.777, 7.19, 12.782], [8.747, 9.852, 9.052], [6.582, 6.523, 23.224], [1.332, 9.277, 21.464], [4.895, 0.611, 15.545], [1.324, 6.549, 21.272], [0.349, 2.585, 15.227], [1.262, 5.012, 18.068], [6.764, 5.454, 19.645], [4.836, 9.279, 21.452], [4.834, 1.304, 21.267], [6.582, 1.273, 23.22], [3.961, 9.228, 16.642], [3.08, 6.524, 23.218], [10.085, 10.397, 21.761], [8.33, 2.56, 22.857], [3.13, 5.387, 19.712], [8.331, 7.809, 22.854], [5.04, 2.102, 19.285], [4.902, 3.979, 18.377], [3.114, 2.25, 10.564], [4.832, 2.562, 22.85], [4.831, 4.028, 21.461], [4.783, 9.534, 18.448], [9.39, 2.626, 18.638], [10.082, 8.962, 23.289], [2.948, 1.194, 15.546], [1.533, 0.94, 19.106], [6.58, 8.964, 23.276], [4.892, 6.095, 18.956], [4.832, 7.814, 22.845], [1.264, 10.248, 17.572], [6.58, 3.714, 23.285], [6.304, 9.937, 16.764], [1.328, 4.025, 21.461], [10.079, 6.52, 23.224], [8.338, 9.274, 21.464], [10.354, 8.98, 17.459], [10.077, 5.144, 21.754], [10.078, 3.712, 23.282], [9.035, 8.786, 15.826], [9.612, 5.401, 19.617], [8.451, 7.325, 19.385], [3.078, 5.145, 21.754], [10.124, 10.728, 19.634], [3.085, 8.964, 23.275], [3.162, 7.487, 16.388], [10.085, 1.272, 23.233], [8.215, 4.303, 18.603], [1.274, 7.524, 17.12], [3.079, 3.713, 23.281], [3.085, 10.396, 21.75], [8.337, 1.298, 21.276], [4.833, 6.549, 21.268], [10.401, 7.91, 19.252], [1.33, 2.56, 22.853], [3.086, 1.272, 23.218], [7.003, 2.599, 19.058], [6.373, 10.628, 19.596], [4.588, 6.002, 16.859], [8.288, 0.866, 18.907], [6.582, 5.145, 21.755], [8.328, 4.021, 21.461], [1.329, 7.811, 22.853], [2.93, 2.616, 19.294], [0.505, 10.624, 14.104], [8.329, 6.548, 21.272], [1.543, 6.654, 19.069], [6.081, 7.866, 18.574], [3.215, 10.41, 19.639], [1.327, 1.302, 21.272], [2.806, 7.791, 14.536], [6.588, 10.397, 21.75], [7.241, 8.21, 16.695], [8.268, 6.571, 17.622], [4.031, 7.397, 10.62], [0.617, 5.512, 11.245], [2.366, 3.687, 17.965], [5.332, 2.662, 15.585], [4.952, 4.062, 16.56], [4.66, 1.037, 17.73], [8.415, 9.192, 18.366], [10.546, 0.767, 12.089], [8.897, 10.427, 14.577], [6.394, 7.494, 15.044], [6.728, 2.918, 12.486], [6.83, 4.511, 16.754], [9.281, 4.115, 16.712], [9.055, 9.539, 12.46], [10.087, 2.455, 16.834], [1.57, 1.469, 14.619], [9.129, 0.913, 16.825], [3.148, 3.914, 16.433], [1.171, 2.358, 17.665], [5.995, 5.262, 13.591], [7.953, 3.101, 14.792]]}, "run_times": ["melt and quench of 2 cells with the learned potential PET-MAD, 64 runs (166 atoms): 2,093 to 8,731 s each on 4 vCPUs (AMD EPYC, Intel Xeon).", "r²SCAN relaxation, 128 runs (166 atoms): 123 to 1,197 s each on 16 vCPUs (AMD EPYC, Intel Xeon).", "HSE06 single point, 4 runs (166 atoms): 577 to 977 s each on 16 vCPUs (AMD EPYC, Intel Xeon)."]}